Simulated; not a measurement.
{"formula": "BaNb2O6", "space_group": "Pbam", "property": "point defect", "of": {"defect": "Ti on Nb's site"}, "method": {"name": "HSE06 supercell at one k-point, with the atoms held where r²SCAN left them after a search in PBEsol, and corrected for its size", "program": "VASP 6.6.1, with our DFT code for the band gap and the permittivities, and pydefect 0.10.1 for the correction", "known_error": "Only two deep acceptors' levels were checked, which were 0.06 and 0.13 eV deeper than measured."}, "notes": ["Charges from +3 to −1 were calculated, in a supercell of 72 atoms whose images lie 9.9 Å apart. There, at one mean-value k-point, away from Γ, VASP relaxed 14 defect structures with PBEsol, and then, with r²SCAN, the best at each charge that the defect held. A relaxation stops, often at its first step in the second functional, once it is predicted to gain under 4 meV more in the first or 8 meV in the second, and that gain is counted. One that runs out of steps may have up to 50 meV left. The size correction (after Kumagai and Oba) uses a static permittivity of 17 to over 200 by axis.", "The remaining notes are on the crystal's structure and ground state.", "A measured crystal that otherwise matches it is reported with a distortion to a lower symmetry, which the calculated one lacks.", "In a wide-gap oxide of Ti, V, Nb, Ta, Mo or W, the gap in r²SCAN is typically 0 to 15% below the measured edge of absorption, by our tests."], "caution": "Some of these results are doubtful; see the notes after them.", "structure": {"cell": {"a": 6.13, "b": 10.47, "c": 3.897}, "sites": [["Ba", "2a", 0, 0, 0], ["Nb", "4h", 0.0447, 0.3483, 0.5], ["O", "4g", 0.0925, 0.3483, 0], ["O", "4h", 0.1136, 0.8048, 0.5], ["O", "4h", 0.1955, 0.5397, 0.5]], "relaxed_in": "r²SCAN", "starting_structure": "a measured one from the Crystallography Open Database"}, "values": {"stable_charges": null, "transition_levels": null}, "ground_state": {"method": "r²SCAN", "program": "our DFT code", "energy_above_hull_meV_per_atom": 0, "magnetic_order": "none"}, "notes_on_the_results": {"notes": ["VASP then ran HSE06 on five of the defect's structures and on the perfect cell, with the atoms held. Those are the states that were stable in r²SCAN or might become so, and the hybrid hasn't tested any other charge. The valence-band top is the perfect cell's highest level, moved by r²SCAN's step from its k-point to the true top, and the gap of 4.1 eV is HSE06's by our DFT code.", "Its levels in HSE06 aren't settled, since not every run finished soundly.", "Counting from the valence-band top, the study from r²SCAN's energies, in the same gap, has (+3/+2) at 0.11 eV; (+2/−1) at 0.89 eV. Not all of that study's levels are settled.", "These further numbers aren't settled. By HSE06's own states, at +2, +1, 0 and −1, (+2/−1) lies 0.96 eV above the valence-band top.", "The remaining notes are on the crystal's structure and ground state.", "The crystal's relaxation began in space group P2_1/c with 18 atoms in the primitive cell, and ended within 0.03 Å of the higher symmetry of space group Pbam."]}, "run_times": {"this_property": ["Our DFT code, r²SCAN single point (18 atoms, 36 k-points): 12 s on 4 vCPUs (AMD EPYC).", "Our DFT code, r²SCAN single point (18 atoms, 150 k-points): 9 s on 16 vCPUs (AMD EPYC).", "Our DFT code, HSE06 single point with band energies (18 atoms, 30 k-points, bands at 3 k-points): 81 s on 16 vCPUs (Intel Xeon).", "Our DFT code, r²SCAN single point with band energies (18 atoms, 84 k-points, bands at 4 k-points): 15 s on 4 vCPUs (AMD EPYC).", "Our DFT code, r²SCAN DFPT Γ-point phonons, permittivity and Born charges with their ground state (18 atoms, 36 k-points, 36-point k-mesh for the density and further k-points of its own for the field's response): 37 s on 16 vCPUs (AMD EPYC).", "Our DFT code, r²SCAN DFPT Γ-point phonons with their ground state (18 atoms, 150 k-points): 2.1 min on 16 vCPUs (Intel Xeon).", "pydefect, finite-size charge corrections, 18 runs: 2 to 4 s each on 4 vCPUs, summing to 52 s.", "Its runs, timed or not, include those on the perfect crystal, and the semilocal search for the defect's structures."]}}